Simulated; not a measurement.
{"formula": "Ba5PdAu2O", "space_group": "Cmc2_1", "property": "Bader charges", "method": {"name": "r²SCAN, with Bader's analysis of the density", "program": "our DFT code", "known_error": "In our tests on over 100 crystals, our DFT code's and VASP's mean charges of an element differed by 0.01 e in the median, and by about 0.3 e at most, in perchlorates, where our DFT code's match a calculation with all the electrons."}, "notes": ["Sites are numbered by element in the order of the structure's list, and are given only where an element's atoms differ by 0.05 e or more.", "A Bader charge is not an oxidation state: in a salt it's usually smaller, and in an alloy it also counts how the atoms share the space.", "Our own script averages the atoms' charges, and gives any maximum of the density on a bond between two like atoms of a non-metal or metalloid to those atoms.", "Electrons between the atoms, as in an electride, count as an atom's unless the density has a maximum there.", "The values leave out spin–orbit coupling."], "structure": {"cell": {"a": 4.562, "b": 19.781, "c": 13.884}, "sites": [["Ba", "4a", 0, 0.0088, 0], ["Ba", "4a", 0, 0.1577, 0.2585], ["Ba", "4a", 0, 0.1698, 0.6227], ["Ba", "4a", 0, 0.2085, 0.933], ["Ba", "4a", 0, 0.4749, 0.2339], ["Pd", "4a", 0, 0.3144, 0.2841], ["Au", "4a", 0, 0.3697, 0.5795], ["Au", "4a", 0, 0.3862, 0.9258], ["O", "4a", 0, 0.0436, 0.6559]], "relaxed_in": "r²SCAN", "starting_structure": "a calculated one from the Alexandria database"}, "values": {"mean_charges_e": {"Ba": 1.19, "Pd": -1.52, "Au": -1.48, "O": -1.45}, "charges_of_unlike_sites_e": {"Ba1": 1.21, "Ba2": 1.14, "Ba3": 1.21, "Ba4": 1.08, "Ba5": 1.28, "Au1": -1.42, "Au2": -1.53}, "mean_basin_volumes_Å3": {"Ba": 32.1, "Pd": 41.6, "Au": 46.5, "O": 18.5}}, "ground_state": {"method": "r²SCAN", "program": "our DFT code", "energy_above_hull_meV_per_atom": 36, "magnetic_order": "none"}, "run_times": {"this_property": ["Our DFT code, r²SCAN single point with Bader charges (18 atoms, 144 k-points): 41 s on 16 vCPUs (AMD EPYC)."]}}